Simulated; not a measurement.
{"formula": "Na2CeAcS4", "space_group": "P2/m", "property": "magnetic ground state among collinear orders", "method": {"name": "r²SCAN+rVV10", "program": "dft", "known_error": "On compounds of Ce, Yb and the actinides in our tests, it told rightly whether a magnet has a net moment or is an antiferromagnet in 29 of 41, and gave moments to 30 of 43 that have no magnetic order."}, "notes": ["The moments are spins alone, and a site's is that within a sphere whose radius is about 0.4 of its atom's shortest bond.", "The values with spin–orbit coupling rest on a further run, with no atom moved and the spins started along c. All the others leave it out. A small change in Ce's spin doesn't show that the coupling matters little.", "r²SCAN leaves the 4f electron of trivalent Ce at the Fermi level, which can make an insulator a metal. A partly filled 4f shell has several states in r²SCAN, and a calculation can end in one that is up to 0.1 eV per atom above the lowest.", "The moment on Ce is the spin alone, without the orbital moment, which opposes the spin and is usually larger."], "caution": "Some of these results are doubtful; see the notes after them.", "values": {"magnetic_order": "ferromagnetic", "kind_of_order_is_decided_in_this_method": false, "net_moment_μB_per_formula_unit": 1.0, "magnetisation_T": 0.057, "site_moments_μB": {"Ce": 1.0}, "with_spin_orbit": {"sizes_of_spin_moments_μB": {"Ce": 0.98}, "net_spin_moment_μB_per_formula_unit": 0.99}, "without_it_on_the_same_k_points": {"sizes_of_spin_moments_μB": {"Ce": 1.0}, "net_spin_moment_μB_per_formula_unit": 1.0}, "list_of_orders": [{"order": "spins opposed in all of the Ce–Ce pairs at 4.25 Å, none at 7.02 Å and none at 7.37 Å", "energy_meV_per_magnetic_atom": -0.1}, {"order": "spins opposed in all of the Ce–Ce pairs at 4.25 Å, all at 7.02 Å and none at 7.37 Å", "energy_meV_per_magnetic_atom": -0.1}, {"order": "spins opposed in none of the Ce–Ce pairs at 4.25 Å, all at 7.02 Å and none at 7.37 Å", "energy_meV_per_magnetic_atom": 0.0}, {"order": "parallel spins", "energy_meV_per_magnetic_atom": 0}]}, "structure": {"cell": {"a": 7.018, "b": 4.249, "c": 7.369, "beta": 110.53}, "sites": [["Na", "1a", 0, 0, 0], ["Na", "1f", 0, 0.5, 0.5], ["Ce", "1e", 0.5, 0.5, 0], ["Ac", "1g", 0.5, 0, 0.5], ["S", "2m", 0.2611, 0, 0.7622], ["S", "2n", 0.2565, 0.5, 0.2422]], "relaxed_in": "r²SCAN+rVV10", "starting_structure": "a calculated one from the Alexandria database"}, "ground_state": {"method": "r²SCAN+rVV10", "program": "dft", "energy_above_hull_meV_per_atom": 10}, "notes_on_the_results": {"notes": ["By their coarse meshes of k-points, the list's energies can be several meV off.", "The lowest orders that were compared lie within 1 meV per magnetic atom of each other, so in this method the crystal would order only below about 10 K, if at all, unless other pairs of spins couple more strongly.", "The magnetic order is undecided, since the lowest states are too close to rank with confidence. One of them has opposed spins and no net moment, and the values are for another.", "No state is clearly lower than this one, of those found from nine collinear starts. The list's distances and energies, per Ce, are from rougher runs with fewer k-points, on the structure relaxed from parallel spins. With the full k-points, and relaxed only where that promised a gain, the best other state lies 0.1 meV per Ce lower. That is so slight that parallel spins are shown by convention. The gap depends on the order: in r²SCAN+rVV10 and on the same k-points, another state, with opposed spins and no net moment, has a gap that is 0.11 eV wider. The list leaves out further states, from 0.0 up.", "Beside the open 4f shell of trivalent Ce, the gap in r²SCAN+rVV10 usually opens at the 4f levels, and one of this size was typically a third of HSE06's in our tests."]}}